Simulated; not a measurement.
{"material": "amorphous Ag₁₁Se₆₀S₂₉", "nominal_atomic_percent": {"Ag": 11.0, "S": 29.0, "Se": 60.0}, "how_its_cells_were_made": "The learned potential PET-MAD-S 1.6 cooled 6 melts of about 100 atoms (starting temperature 800 to 1000 K) at 9.2 to 11 K/ps, under 1 GPa and with its pressure corrected to DFT's, to 45% of their starting temperature, and then to 300 K in a few ps. VASP, in r²SCAN+rVV10 without spin, then relaxed each glass's atoms and volume at 0 K. The melts were cooled under a load, which was chosen to bring six trial glasses near their measured densities. So fast a quench leaves more disorder than a real glass has, and the composition may really crystallise or unmix.", "cell": "Number 5 of 6. One cell's values scatter about the glass's.", "atoms_in_the_cell": {"Ag": 10, "S": 28, "Se": 58}, "structure": {"method": "A learned potential's quench, last relaxed in r²SCAN+rVV10 by our DFT code.", "cubic_cell_side_angstrom": 13.721, "positions_angstrom": {"Ag": [[8.88, 13.59, 7.21], [0.92, 6.92, 8.9], [4.32, 13.23, 12.43], [1.55, 11.07, 9.13], [6.26, 5.55, 2.81], [0.13, 7.82, 2.3], [10.94, 0.74, 13.52], [8.4, 1.08, 12.16], [9.81, 10.47, 12.78], [11.15, 5.39, 9.31]], "S": [[5.9, 7.96, 11.15], [4.26, 6.87, 2.98], [0.8, 5.05, 7.36], [4.09, 1.14, 9.91], [12.52, 9.48, 1.12], [11.9, 4.84, 2.19], [3.58, 3.0, 10.68], [3.29, 7.59, 9.49], [13.28, 13.41, 12.16], [3.71, 0.54, 2.52], [4.97, 7.95, 1.31], [11.95, 12.26, 9.18], [0.93, 12.07, 2.34], [3.15, 11.7, 4.73], [2.66, 6.24, 13.57], [13.29, 5.83, 10.74], [13.58, 2.02, 1.64], [11.8, 2.64, 2.21], [3.24, 2.74, 12.68], [8.22, 4.99, 5.2], [8.26, 5.85, 1.41], [3.01, 2.5, 2.5], [3.69, 9.37, 0.81], [8.45, 13.02, 1.47], [0.99, 0.73, 11.25], [8.65, 2.61, 2.63], [7.98, 8.12, 7.32], [1.34, 12.63, 4.2]], "Se": [[6.79, 1.47, 7.56], [11.59, 2.71, 10.41], [13.67, 3.71, 11.02], [6.17, 0.95, 13.52], [2.17, 8.25, 13.03], [1.87, 5.83, 1.92], [10.2, 9.04, 10.35], [1.59, 9.13, 6.6], [8.74, 12.34, 11.1], [10.48, 12.2, 0.93], [2.59, 13.17, 1.01], [9.83, 8.42, 4.06], [6.35, 5.52, 8.42], [1.28, 13.14, 7.61], [5.74, 5.98, 11.99], [13.38, 5.25, 0.71], [4.18, 3.94, 5.63], [6.28, 0.78, 9.83], [7.18, 9.26, 12.59], [2.87, 9.55, 4.62], [6.94, 4.54, 10.44], [0.69, 11.38, 12.79], [11.35, 6.73, 12.81], [7.19, 3.3, 4.13], [9.02, 4.27, 7.14], [13.15, 9.26, 5.78], [10.22, 2.93, 12.39], [9.68, 6.86, 11.13], [10.3, 13.67, 9.57], [12.94, 7.01, 4.69], [10.65, 8.46, 0.7], [10.05, 11.4, 6.41], [1.14, 5.85, 5.37], [10.23, 1.47, 5.35], [11.93, 8.85, 8.69], [6.95, 11.44, 1.61], [4.4, 10.8, 8.5], [1.09, 2.44, 3.53], [6.39, 11.32, 7.34], [6.81, 10.67, 3.85], [4.29, 8.48, 7.84], [9.91, 7.75, 6.43], [3.37, 1.82, 6.26], [2.64, 11.42, 11.56], [11.39, 4.41, 6.81], [0.67, 1.16, 9.04], [6.48, 11.3, 11.77], [5.25, 0.42, 6.11], [7.55, 8.44, 3.64], [12.49, 12.33, 7.04], [4.12, 5.12, 7.68], [5.23, 3.14, 13.65], [0.13, 9.08, 10.01], [7.94, 10.01, 8.54], [11.92, 2.07, 6.94], [10.43, 11.62, 4.13], [8.15, 3.8, 0.77], [11.4, 0.09, 3.87]]}}, "density": {"method": "The volume that VASP's r²SCAN+rVV10 gave after the learned potential's quench.", "known_error": "It was about 4% under the measured density in 32 chalcogenide glasses and films.", "g_per_cm3": 4.21}, "thermal_conductivity": {"method": "Calculated by the harmonic theory of Allen and Feldman, in r²SCAN+rVV10 without spin, by our plane-wave PAW DFT code. That relaxed the cell's atoms again at its volume, to 0.003 eV/Å, and found its force constants by perturbation theory, at 420 eV and Γ. They were interpolated to 4×4×4 wavevectors. The long-ranged forces of the Born charges are left out in this cell, where the filled and empty levels at that k-point, which may be a defect's, lie within 0.5 eV, and the levels there are smeared by 0.05 eV. A mode's diffusivity sums its couplings to the others by the heat flux, and we gave that sum's delta function a Gaussian's standard deviation of 0.4 meV, which is four spacings of the lower half of the modes. The modes have Bose–Einstein statistics, and the structure is frozen at every temperature. Anharmonicity, the long free paths of sound waves, any electrons' heat and a film's interfaces are left out.", "known_error": "It usually reads low, and it failed its check on changes. For about 35 chalcogenide glasses and films at room temperature, it gave a median of about 0.75 of the measured value, and 0.6 to 1.15 for eight in ten. Most bulk selenides read about 0.7, as did Ge₂Sb₂Te₅, the best-measured film, while one laboratory's films and two Te-rich glasses mostly read high. It followed the changes among bulk Ge–Ga–Se glasses, but among like tellurides it did worse than assuming none. Other temperatures are unchecked, and many such glasses soften or crystallise below 600 K.", "at_300_k_w_per_m_k": 0.147, "along_x_y_and_z_at_300_k_w_per_m_k": [0.145, 0.151, 0.147], "by_temperature_w_per_m_k": {"100 K": 0.137, "150 K": 0.143, "200 K": 0.146, "250 K": 0.147, "300 K": 0.147, "400 K": 0.148, "500 K": 0.148, "600 K": 0.149}}, "run_times": ["r²SCAN+rVV10 relaxation, perturbation theory and Allen–Feldman sums in our DFT code (96 atoms): 2,450 s on 16 vCPUs (AMD EPYC)."]}